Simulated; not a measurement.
{"step": "CH2CCHCCH* → CHCCHCCH* + H*", "face": "CoAl(110)", "about": "Part of a network of reactions for the thermal atomic layer deposition of CoAl on itself. The slab was cut from the crystal at rev-vdW-DF2's lattice (a = 2.839 Å), and is 6.2 Å thick, with its lowest 50% of atoms held and Al and Co outermost. It's the face that NiAl and RhAl have lowest in rev-vdW-DF2, and its surface energy is 5% above that of CoAl's own lowest, (210), at the middle of the film's range of chemical potentials. In rev-vdW-DF2's tests of this slab with Cl, CO and an adatom, a finer k-mesh than the energies' moved an energy of adsorption by up to 0.02 eV (0.8%), a wider cell (where the site was the same) by 0.006 eV (0.3%), and more held layers by 0.04 eV (1.9%), where the percentages are of those energies' mean size. The clean slab has no moment in rev-vdW-DF2, but r²SCAN+rVV10 has a magnetic state that is 41 meV an atom lower, which isn't used.", "method": "Plane-wave PAW DFT in our DFT code. rev-vdW-DF2 made the structures and vibrations, from starts that learned potentials proposed, and r²SCAN+rVV10, optB88-vdW and RPBE are single points on those structures. optB88-vdW is close kin to rev-vdW-DF2, so their agreement shows little, and RPBE has no dispersion, so it binds large fragments too weakly. A star marks what is adsorbed. Each fragment is alone in its cell on a clean face, where a film that grows is crowded and rough. Energies are electronic, with no zero-point energy unless they say so. The slab is Al32Co32, with its lowest 32 atoms held, in a cell of 0.91 nm² by 22.5 Å, with a dipole correction. Its k-mesh is 2×2 shifted for structures and 3×3 shifted for energies, which are extrapolated from a Gaussian smearing of 0.2 eV. Each energy had a search for lower electronic states. rev-vdW-DF2's also tested for a magnet, and the other methods have spin only where it found one. Wavenumbers are with the slab held still, so by the reduced mass the stretch of a bond to one of its atoms is too low, by up to about half where that atom is much the lighter. Reactants and products are each at their lowest found, and apart, from runs that aren't among those timed here. Free molecules and solids were relaxed in rev-vdW-DF2 too, in cells and meshes of their own, and each method has one cutoff for them and the slab. Atoms count as bonded within 1.22 times the sum of their covalent radii plus 0.1 Å, and hollows of different stacking aren't told apart.", "search": "The learned potential PET-MAD began 18 scans and 40 guesses with the bonds half made, and refined the lowest, which it also tried at 24 other places. Another learned potential climbed from 32 copies of the lowest tops. DFT tried 2 of the lowest paths, and a lower one may exist. Moves between sites and conformers are taken to be faster than the step. One calculator jumped between all these structures, which is the likely cause of any warning on its trajectory's energy.", "known_errors": ["Against 15 barriers of small molecules on Ru, Rh, Ir and NiAl, derived from measurements (three are those of functionals that match molecular beams, one of them RPBE), the mean absolute error was 0.41 eV (46% of the mean size) in rev-vdW-DF2, 0.50 (55%) in r²SCAN+rVV10, 0.35 (39%) in optB88-vdW and 0.16 (18%) in RPBE. On average rev-vdW-DF2 put the 7 from the gas 0.56 eV (77%) too low, the 5 splittings on the surface 0.29 eV (31%) too low and the 3 recombinations 0.28 eV (22%) too high. In rev-vdW-DF2, 29 differences between them of over 0.2 eV (0.87 on average) were 58% off, and 86% had the right sign. So rev-vdW-DF2 missed our pass mark (0.2 eV and 25%, with differences under 50% off and 85% right in sign). RPBE met it. Trends between faces are barely tested. No measured case had a halogen, a precursor or a large ligand, or was on Mo or a silicide.", "A random 162 steps were searched again on PET-MAD alone, about three times as hard and from another seed. In rev-vdW-DF2 its top was over 0.1 eV lower (about 14% of a typical barrier) in 24, and that much higher in 11. Only 10 of the lower ones were converged saddles that lead to the products, and those were at most 0.5 eV lower.", "As a test of the program alone, VASP made r²SCAN+rVV10 single points on the same structures for 1099 steps of smaller fragments without spin. Its barriers differed from our DFT code's by a mean 0.004 eV (0.6% of their mean size), and by at most 0.03."], "outcome": "The top is a saddle that was converged on DFT's forces, with a negative curvature along its mode. DFT relaxations from its two sides gave the structures before and after it. Those could stop at 0.05 eV/Å, so either may be a shelf and no true minimum.", "top_above_the_reactants_eV": {"rev-vdW-DF2": 0.42, "r²SCAN+rVV10": 0.4, "optB88-vdW": 0.53, "RPBE": 0.57, "range": "0.17 eV, 35% of their mean size (0.13 eV without RPBE)"}, "top_above_the_free_molecule_eV": {"rev-vdW-DF2": -4.01, "r²SCAN+rVV10": -4.65, "optB88-vdW": -3.64, "RPBE": -2.44, "range": "2.21 eV, 60% of their mean size (1.01 eV without RPBE)", "signs": "agree"}, "reaction_energy_eV": {"rev-vdW-DF2": -0.4, "r²SCAN+rVV10": -0.47, "optB88-vdW": -0.3, "RPBE": -0.24, "range": "0.23 eV, 65% of their mean size (0.17 eV without RPBE)", "signs": "agree"}, "rates": {"about": "By transition-state theory, at kT/h over the highest in free energy of the top and the two sides, with no tunnelling, diffusion or count of equivalent paths. Where two fragments meet, a constant is per site, and is to be multiplied by both coverages. The adsorbate's atoms vibrate harmonically on a rigid slab, with imaginary modes and those under 50 cm⁻¹ raised to that, which understates the entropy of what is loosely bound.", "°C": [200, 300, 400], "forward": {"rev-vdW-DF2_zero_point_change_to_the_top_eV": -0.14, "rev-vdW-DF2_prefactor_over_the_top_at_300_°C_per_s": "4.1e+12", "log10_rate_constant_per_s": {"rev-vdW-DF2": [9.7, 10.2, 10.6], "r²SCAN+rVV10": [9.9, 10.4, 10.8], "optB88-vdW": [8.5, 9.2, 9.8], "RPBE": [8.0, 8.9, 9.5], "range": [1.9, 1.5, 1.3], "range_without_RPBE": [1.4, 1.2, 1.0]}}, "backward": {"rev-vdW-DF2_zero_point_change_to_the_top_eV": 0.02, "rev-vdW-DF2_prefactor_over_the_top_at_300_°C_per_s": "4.9e+12", "log10_rate_constant_per_s": {"rev-vdW-DF2": [3.9, 5.4, 6.5], "r²SCAN+rVV10": [3.3, 4.9, 6.1], "optB88-vdW": [3.7, 5.3, 6.4], "RPBE": [3.8, 5.4, 6.5], "range": [0.6, 0.5, 0.4], "range_without_RPBE": [0.6, 0.5, 0.4]}}, "from_the_gas": {"about": "Of an ideal gas that is trapped at every collision, and then either leaves or takes this step, on 15 sites a nm².", "collisions_per_site_and_s_at_10_Pa": [10000.0, 9200.0, 8500.0], "log10_chance_per_collision": {"rev-vdW-DF2": [0.0, 0.0, 0.0], "r²SCAN+rVV10": [0.0, 0.0, 0.0], "optB88-vdW": [0.0, 0.0, 0.0], "RPBE": [0.0, 0.0, 0.0], "range": [0.0, 0.0, 0.0], "range_without_RPBE": [0.0, 0.0, 0.0]}}}, "in_rev-vdW-DF2": {"apart": {"CH2CCHCCH*": "C to 1 Al and 2 Co (×2); C to 1 Al; C to 1 Al and 1 Co; C to 1 Co", "CHCCHCCH*": "C to 1 Al and 2 Co (×2); C to 1 Al and 1 Co (×2); C to 1 Al", "H*": "H to 2 Co"}, "along_the_path": {"before": {"eV_against_the_top_on_the_structures_mesh": -0.17, "parting_C7–H8_Å": 1.18, "bonded": "C to 1 Al and 2 Co (×3); C to 1 Al; C to 1 Al and 1 Co; H to 1 Co"}, "top": {"eV_against_the_top_on_the_structures_mesh": 0.0, "parting_C7–H8_Å": 1.57, "bonded": "C to 1 Al and 2 Co (×3); C to 1 Al; C to 1 Al and 1 Co; H to 1 Co"}, "after": {"eV_against_the_top_on_the_structures_mesh": -0.69, "parting_C7–H8_Å": 2.91, "bonded": "C to 1 Al and 2 Co (×3); C to 1 Al; C to 1 Al and 1 Co; H to 2 Co"}}, "at_the_top": {"bonds_to_the_slab_Å": {"C1–Co(s)": [2.03, 2.09], "C1–Al(s)": [2.12], "C3–Co(s)": [1.91, 2.33], "C3–Al(s)": [2.13], "C4–Al(s)": [2.38], "C6–Co(s)": [1.9], "C6–Al(s)": [2.17], "C7–Co(s)": [2.02, 2.07], "C7–Al(s)": [2.25], "H8–Co(s)": [1.53]}, "own_bonds_Å": {"C1–H2": 1.1, "C1–C3": 1.38, "C3–C4": 1.43, "C4–H5": 1.1, "C4–C6": 1.39, "C6–C7": 1.42, "C7–H9": 1.1}, "bader_charge_e": -2.16, "bader_charges_e": {"C1": -0.67, "H2": 0.07, "C3": -0.55, "C4": -0.03, "H5": 0.05, "C6": -0.49, "C7": -0.54, "H8": -0.07, "H9": 0.06}, "work_function_eV": {"clean": 5.0, "with_it": 4.29}, "d_band_centre_of_the_bonded_atoms_when_clean_eV": -0.72, "largest_move_of_a_slab_atom_Å": 0.27, "wavenumbers_cm-1": "766i 170 241 272 295 333 361 425 460 509 531 565 581 722 767 866 967 1029 1042 1078 1227 1413 1467 1845 2955 2983 3007", "structure_Å": "C1 0.00 0.00 1.40; H2 0.53 -0.35 2.30; C3 -1.30 0.45 1.37; C4 -2.21 1.28 2.09; H5 -1.81 1.87 2.93; C6 -3.39 1.70 1.47; C7 -4.06 2.96 1.43; H8 -2.97 4.10 1.44; H9 -4.66 3.34 2.27; Al(s) 1.27 -0.90 -0.05; Co(s) -1.23 -0.76 -0.11; Co(s) 0.28 1.37 -0.07; Al(s) -2.11 1.53 -0.27; Co(s) -4.50 1.59 -0.06; Al(s) -5.51 3.86 -0.04; Co(s) -3.02 3.84 -0.06"}}, "notes": ["No barrier was sought between the gas and its adsorbed state."], "run_times": ["a search for a fragment's poses with the learned potential PET-MAD (73 atoms): 413 s on 16 vCPUs (AMD EPYC).", "a search for a step's saddles with the learned potential PET-MAD (73 atoms): 1,316 s on 16 vCPUs (AMD EPYC).", "rev-vdW-DF2 search for a saddle and its ends in our DFT code, with the learned potential PET-MAD choosing the steps (73 atoms): 233 s on 16 vCPUs (AMD EPYC).", "rev-vdW-DF2 relaxation of a slab in our DFT code (64 atoms): 17 s on 16 vCPUs (AMD EPYC).", "rev-vdW-DF2 single point on a slab in our DFT code, with a search for lower electronic states, 3 runs (64 to 73 atoms): 11 to 444 s each on 16 vCPUs (AMD EPYC).", "r²SCAN+rVV10 single point on a slab in our DFT code, with a search for lower electronic states, 2 runs (64 to 73 atoms): 62 to 76 s each on 16 vCPUs (AMD EPYC).", "optB88-vdW single point on a slab in our DFT code, with a search for lower electronic states, 2 runs (64 to 73 atoms): 23 to 24 s each on 16 vCPUs (AMD EPYC).", "RPBE single point on a slab in our DFT code, with a search for lower electronic states, 2 runs (64 to 73 atoms): 15 to 22 s each on 16 vCPUs (AMD EPYC).", "searches for saddles and their ends with a learned potential, and not DFT (73 atoms): 20 s on one shared H100.", "rev-vdW-DF2 force constants of an adsorbate by finite differences in our DFT code, 2 runs (73 atoms): 161 to 259 s each on 16 vCPUs (AMD EPYC)."]}